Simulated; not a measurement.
{"formula": "YMgPd5Si2", "space_group": "P4/mmm", "property": "plasma frequency and Fermi velocity", "method": {"name": "r²SCAN", "program": "The DFT code and BoltzTraP2 26.3.1", "known_error": "In our tests on 28 metals, its plasma frequencies missed the measured ones by 13% in the median and were mostly too high, most of all in the magnets Fe and FeSn, at 1.7 and 2.6 times the measured."}, "notes": ["BoltzTraP2 interpolated the bands from 324 irreducible k-points. The sums over the Fermi surface are at 300 K, without spin–orbit coupling. The plasma frequency is Drude's, unscreened. All electrons are taken to have one mean free path λ, which isn't calculated. Correlations that make electrons heavier are left out."], "structure": {"cell": {"a": 4.108, "c": 8.853}, "sites": [["Y", "1a", 0, 0, 0], ["Mg", "1b", 0, 0, 0.5], ["Pd", "1c", 0.5, 0.5, 0], ["Pd", "4i", 0, 0.5, 0.2383], ["Si", "2h", 0.5, 0.5, 0.3709]], "relaxed_in": "r²SCAN", "starting_structure": "a calculated one from the Alexandria database"}, "values": {"plasma_frequency_eV": 3.83, "rms_fermi_velocity_1e5_m_per_s": 7.11, "resistivity_times_mean_free_path_1e-16_ohm_m2": 24.6, "lowest_plasma_frequency_eV": 2.96, "highest_plasma_frequency_eV": 4.19, "resistivity_times_mean_free_path_along_best_axis_1e-16_ohm_m2": 20.8, "resistivity_times_mean_free_path_along_worst_axis_1e-16_ohm_m2": 38.8}, "ground_state": {"method": "r²SCAN", "program": "dft", "energy_above_hull_meV_per_atom": 89, "magnetic_order": "none"}, "notes_on_the_results": {"notes": ["The plasma frequency is 4.19 eV in the ab plane and 2.96 along c, with a root mean square of 3.83. On their own k-mesh, these sums have 0.18 states per eV and atom at the Fermi level.", "The resistivity times λ is 20.8 × 10⁻¹⁶ Ω m² in the ab plane and 38.8 along c, with a harmonic mean of 24.6."]}, "run_times": {"this_property": ["r²SCAN single point with band energies, 2 runs (9 atoms, 294 k-points): 16 s (bands at 135 k-points) and 17 s (bands at 60 k-points) on 4 vCPUs (Intel Xeon).", "r²SCAN single point with band energies, 3 runs (9 atoms, 294 k-points): from 6 s to 11 s (both of those: bands at 320 k-points) on 16 vCPUs (AMD EPYC), summing to 25 s.", "BoltzTraP2, band interpolation and Boltzmann transport, 3 runs (9 atoms, 5 bands): from 6 s (60 irreducible k-points) to 8 s (324 irreducible k-points) on 4 vCPUs (AMD EPYC), summing to 20 s.", "Together these used 10 vCPU-minutes."]}}